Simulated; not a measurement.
{"material": "amorphous SiO₂/largely crystalline HfO₂ with an oxide layer of 75% Mo and 25% Tc", "family": "dipole layers between amorphous silica and largely crystalline hafnia", "design": {"dopant": "Tc", "codopant": "Mo", "share": 75}, "added_cations_1e14_per_cm2": {"Mo": 5.44, "Tc": 1.81}, "method": "Learned potentials made this structure. NEP89 quenched the two films, and PET-MAD relaxed them, and then, with every mass set to 25 u, melted the middle of the stack at 5000 K, held it at 3200 K for 4.5 ps, cooled it to 1400 K in 9 ps and then to 100 K, and relaxed it. r²SCAN at 500 eV (PAW, Γ point, dipole correction) then relaxed it for up to 12 steps, towards 0.12 eV/Å. Atoms tagged 0 stayed where the potentials put them, and those tagged 2 moved as one body. The undoped stacks' and crystalline oxides' values were calculated beforehand in the DFT code, with the same PAW files. A threshold shift is the vacuum step of a blank, which is the same stack with a layer of HfO₂, less this stack's. In trials with Tc alone, no chain of bonds joined the silica to the hafnia in 8 of 11 cells. The shift of such a cell is that of two separate faces with the oxide between them, and not of a bonded gate stack.", "check_against_measurements": "This method missed its check: for six elements, differences between mean shifts were 0.32 V off, where 0.25 was allowed and predicting no change gives 0.44. That supports a large change's direction, and not its size. The other quantities are unchecked. No measured shift was compared for Mo. No measured shift was compared for Tc.", "limits": "There is no silicon channel, gate metal or fixed charge, and the layer was put at the interface by hand. The potentials have no explicit long-range electrostatics. PET-MAD's energies favour large dipoles more than r²SCAN's do, so it probably exaggerates differences between layers. The slab's free faces can set its gap. The melt's height is fixed by an assumed volume for each oxide, which the added thickness mostly repeats.", "note": "This is one small glass. Its step scatters from glass to glass by 0.6 to 1.2 V, depending on the layer, so only the mean of many is a prediction. A state's shares are as the DFT code divides it among the atoms, and another division would give other shares.", "zero_of_the_shifts": "The blank only adds HfO₂ to HfO₂, which should shift nothing, yet its vacuum step lies 0.26 ± 0.05 V from that of the stack with no layer, for an unknown cause. So the zero of these shifts is unsure by about that much, and those from the blank were mostly more negative than the measured ones.", "r2SCAN": {"vacuum_step_hafnia_less_silica_eV": -1.212, "slab_gap_eV": 0.864, "highest_filled_state_shares": {"O": 0.96, "Si": 0.0, "Hf": 0.04, "Mo": 0.0, "Tc": 0.0}, "lowest_empty_state_shares": {"O": 0.47, "Si": 0.0, "Hf": 0.02, "Mo": 0.06, "Tc": 0.46}, "threshold_shift_V": -0.791, "largest_force_left_eV_per_angstrom": 0.092, "dopants": {"Mo": {"effective_coordination_number": 3.94, "oxygen_bond_angstrom": 1.784, "share_of_its_oxygens_on_Si": 0.07, "share_of_its_oxygens_on_Hf": 0.63}, "Tc": {"effective_coordination_number": 4.19, "oxygen_bond_angstrom": 1.735, "share_of_its_oxygens_on_Si": 0.0, "share_of_its_oxygens_on_Hf": 0.33}}, "Si_O_Si_bridges": 46, "oxygens_on_one_Si": 4, "O_O_bonds": 0}, "structure_from_the_learned_potentials": {"cell_angstrom": [10.5, 10.5, 32.0], "elements": "O O Si O Si Si Si O O O O Si O O O O O O O Si O Si O Si O Si Si O O Si O Si O O O O O Si O O Si O Si Si O O Si O O O O Si Si O O O Si O Si O O O O O O O O Si O Si Si O Hf O O Hf O Hf O O Hf O Hf O O O O O Hf Hf O O Hf O O O O Hf O O Hf O O O O O O O Hf Hf O O O O Hf O Hf O Hf Hf O O Hf Hf Hf O O Hf O O Hf O Hf O O O O Hf O Hf O O O O O Mo Mo Mo Mo O O O O O O Tc O O O O Mo O O O O Mo Tc O O O O O O O O O O", "tags": "011100011011011010010101011011011011110001000101111110110001100010011101221111111222212112211211212112111122122121222221122211212222211122112121111111111111111111111111111111111", "positions_angstrom": [[1.367, 3.552, 9.32], [1.483, 5.006, 11.663], [6.813, 4.958, 9.846], [4.624, 4.613, 12.801], [2.68, 0.043, 7.525], [1.785, 3.06, 7.824], [7.221, 2.867, 6.209], [4.56, 9.784, 13.302], [8.85, 8.862, 11.159], [1.906, 1.447, 7.757], [6.321, 9.066, 11.545], [4.93, 8.634, 12.219], [5.672, 4.278, 8.912], [0.558, 4.217, 18.12], [5.148, 7.198, 12.953], [3.459, 10.0, 8.871], [2.651, 3.099, 13.697], [0.466, 3.497, 6.899], [2.461, 7.602, 8.851], [1.252, 2.338, 13.453], [6.526, 1.433, 5.808], [10.25, 7.508, 14.959], [8.234, 2.994, 7.561], [7.566, 9.776, 10.844], [9.153, 5.465, 6.831], [5.693, 5.763, 12.441], [8.063, 1.147, 12.981], [6.089, 9.77, 7.042], [7.815, 0.761, 11.42], [5.243, 0.629, 13.956], [8.081, 5.749, 9.15], [10.439, 8.7, 11.025], [0.839, 2.508, 11.871], [5.876, 3.805, 6.422], [1.431, 0.79, 13.891], [0.196, 7.119, 11.204], [5.969, 5.949, 10.837], [1.71, 3.56, 10.928], [10.291, 7.312, 8.144], [7.688, 7.738, 7.619], [4.943, 3.433, 7.733], [9.397, 0.415, 13.518], [8.811, 6.591, 7.952], [9.366, 3.856, 6.679], [3.839, 0.305, 6.377], [3.822, 8.467, 11.027], [5.399, 0.698, 6.774], [3.272, 3.127, 11.158], [9.486, 4.877, 12.15], [7.098, 5.232, 13.083], [0.146, 7.122, 16.477], [0.23, 5.884, 12.242], [8.062, 4.157, 12.322], [5.242, 8.067, 8.832], [7.464, 3.846, 10.839], [0.18, 2.985, 14.506], [3.756, 8.474, 9.403], [8.5, 3.417, 5.29], [6.584, 8.789, 8.209], [4.851, 1.922, 13.028], [0.232, 6.486, 13.769], [1.533, 9.385, 7.229], [3.312, 3.668, 7.522], [7.314, 9.8, 9.258], [6.863, 0.532, 13.86], [0.505, 9.265, 9.621], [5.182, 1.82, 7.964], [0.32, 10.159, 13.573], [8.168, 2.754, 13.112], [3.91, 3.186, 12.675], [1.046, 8.33, 8.408], [0.707, 9.543, 12.145], [8.438, 9.634, 25.176], [4.94, 0.569, 26.703], [8.518, 4.237, 22.96], [10.283, 8.526, 22.636], [5.382, 8.949, 22.515], [10.035, 6.044, 18.086], [2.631, 2.06, 20.581], [3.612, 10.299, 21.02], [6.604, 2.907, 22.557], [10.185, 5.502, 24.895], [1.433, 4.383, 25.18], [3.188, 0.246, 24.892], [3.186, 5.493, 24.885], [1.534, 2.286, 16.798], [10.188, 0.251, 24.884], [1.396, 9.635, 22.979], [4.856, 0.027, 17.381], [6.688, 6.969, 26.277], [1.436, 0.568, 26.705], [1.01, 9.203, 17.877], [1.584, 3.696, 19.877], [1.433, 3.01, 26.654], [4.002, 8.751, 18.373], [5.19, 5.249, 18.911], [4.933, 3.011, 26.658], [7.041, 7.878, 22.673], [3.185, 2.967, 24.698], [6.03, 6.642, 15.672], [4.65, 1.557, 20.409], [8.435, 5.822, 26.711], [0.372, 8.965, 14.642], [0.818, 4.193, 23.03], [3.99, 7.156, 20.694], [8.035, 6.864, 17.556], [10.186, 8.224, 24.698], [6.687, 8.223, 24.694], [4.98, 8.908, 20.589], [10.187, 6.972, 26.282], [4.937, 5.82, 26.699], [5.562, 0.008, 19.387], [10.188, 2.975, 24.697], [7.161, 8.712, 20.58], [3.188, 6.966, 26.273], [3.187, 8.219, 24.689], [10.188, 1.718, 26.278], [6.689, 0.25, 24.886], [6.688, 1.716, 26.282], [4.897, 5.205, 21.083], [10.212, 3.266, 21.02], [8.438, 0.568, 26.704], [1.437, 9.633, 25.176], [3.187, 1.716, 26.282], [2.002, 6.846, 20.654], [5.161, 4.266, 22.971], [8.436, 8.263, 26.65], [1.669, 0.105, 21.134], [4.936, 8.261, 26.647], [8.439, 3.01, 26.652], [4.936, 4.378, 25.179], [6.688, 5.498, 24.888], [8.437, 4.385, 25.182], [9.514, 4.844, 16.32], [2.823, 4.887, 20.901], [8.461, 9.323, 23.135], [1.439, 8.262, 26.648], [4.938, 9.632, 25.176], [0.951, 6.819, 22.403], [10.012, 5.376, 22.011], [1.439, 5.821, 26.706], [8.519, 10.095, 18.418], [6.682, 2.971, 24.701], [8.578, 4.673, 19.086], [2.986, 3.836, 18.442], [4.674, 3.877, 17.859], [0.506, 3.877, 16.132], [10.098, 2.573, 22.741], [8.758, 9.167, 19.796], [4.915, 0.748, 15.523], [0.374, 5.566, 20.175], [9.873, 9.958, 21.004], [4.542, 4.309, 16.248], [2.827, 7.82, 15.98], [1.887, 6.678, 18.505], [8.11, 3.076, 18.556], [0.841, 0.955, 19.108], [0.88, 1.433, 22.55], [6.37, 9.187, 16.768], [6.351, 6.331, 21.678], [7.223, 7.676, 16.219], [1.717, 4.941, 15.726], [8.907, 7.026, 22.141], [5.616, 1.319, 22.143], [9.284, 2.391, 17.551], [2.436, 8.157, 17.576], [1.142, 0.646, 17.391], [7.869, 2.033, 19.868], [10.323, 0.357, 16.421], [2.799, 0.021, 16.966], [9.608, 7.684, 19.366], [8.594, 7.732, 14.942], [4.642, 1.927, 18.232], [8.539, 1.74, 22.714], [1.534, 8.732, 20.488], [5.698, 3.367, 20.633], [6.687, 3.261, 17.588]]}, "structure_after_r2SCAN": {"cell_angstrom": [10.5, 10.5, 32.0], "elements": "O O Si O Si Si Si O O O O Si O O O O O O O Si O Si O Si O Si Si O O Si O Si O O O O O Si O O Si O Si Si O O Si O O O O Si Si O O O Si O Si O O O O O O O O Si O Si Si O Hf O O Hf O Hf O O Hf O Hf O O O O O Hf Hf O O Hf O O O O Hf O O Hf O O O O O O O Hf Hf O O O O Hf O Hf O Hf Hf O O Hf Hf Hf O O Hf O O Hf O Hf O O O O Hf O Hf O O O O O Mo Mo Mo Mo O O O O O O Tc O O O O Mo O O O O Mo Tc O O O O O O O O O O", "tags": "011100011011011010010101011011011011110001000101111110110001100010011101221111111222212112211211212112111122122121222221122211212222211122112121111111111111111111111111111111111", "positions_angstrom": [[1.367, 3.552, 9.32], [1.528, 4.999, 11.648], [6.809, 4.969, 9.836], [4.666, 4.654, 12.782], [2.68, 0.043, 7.525], [1.785, 3.06, 7.824], [7.221, 2.867, 6.209], [4.582, 9.835, 13.272], [8.85, 8.825, 11.155], [1.906, 1.447, 7.757], [6.335, 9.128, 11.54], [4.951, 8.671, 12.202], [5.672, 4.278, 8.912], [0.578, 4.184, 17.975], [5.208, 7.246, 12.943], [3.459, 10.0, 8.871], [2.746, 3.072, 13.653], [0.466, 3.497, 6.899], [2.461, 7.602, 8.851], [1.352, 2.307, 13.406], [6.526, 1.433, 5.808], [10.264, 7.509, 14.874], [8.234, 2.994, 7.561], [7.6, 9.784, 10.832], [9.153, 5.465, 6.831], [5.735, 5.806, 12.425], [8.132, 1.174, 12.931], [6.089, 9.77, 7.042], [7.917, 0.771, 11.371], [5.318, 0.674, 13.876], [8.081, 5.749, 9.15], [10.441, 8.686, 11.012], [0.93, 2.478, 11.833], [5.876, 3.805, 6.422], [1.517, 0.762, 13.855], [0.221, 7.107, 11.15], [5.982, 5.978, 10.818], [1.766, 3.562, 10.904], [10.291, 7.312, 8.144], [7.688, 7.738, 7.619], [4.943, 3.433, 7.733], [9.473, 0.478, 13.488], [8.811, 6.591, 7.952], [9.366, 3.856, 6.679], [3.839, 0.305, 6.377], [3.833, 8.476, 11.026], [5.399, 0.698, 6.774], [3.34, 3.166, 11.109], [9.524, 4.867, 12.084], [7.147, 5.271, 13.048], [0.167, 7.119, 16.382], [0.266, 5.877, 12.187], [8.091, 4.178, 12.287], [5.242, 8.067, 8.832], [7.453, 3.855, 10.827], [0.255, 2.971, 14.42], [3.756, 8.474, 9.403], [8.5, 3.417, 5.29], [6.584, 8.789, 8.209], [4.961, 1.963, 12.932], [0.266, 6.485, 13.704], [1.533, 9.385, 7.229], [3.312, 3.668, 7.522], [7.314, 9.8, 9.258], [6.932, 0.524, 13.783], [0.505, 9.265, 9.621], [5.182, 1.82, 7.964], [0.364, 10.17, 13.538], [8.202, 2.779, 13.082], [3.991, 3.215, 12.62], [1.046, 8.33, 8.408], [0.719, 9.533, 12.116], [8.463, 9.606, 24.984], [4.965, 0.541, 26.511], [8.548, 4.211, 22.778], [10.283, 8.511, 22.469], [5.413, 8.918, 22.329], [10.049, 6.04, 17.976], [2.681, 2.038, 20.43], [3.682, 10.283, 20.861], [6.654, 2.906, 22.373], [10.21, 5.474, 24.702], [1.458, 4.354, 24.988], [3.213, 0.218, 24.699], [3.211, 5.465, 24.693], [1.63, 2.293, 16.619], [10.213, 0.223, 24.691], [1.429, 9.586, 22.771], [4.922, 0.004, 17.242], [6.712, 6.941, 26.084], [1.46, 0.54, 26.512], [1.032, 9.217, 17.63], [1.627, 3.662, 19.744], [1.458, 2.982, 26.462], [4.016, 8.729, 18.197], [5.186, 5.234, 18.722], [4.957, 2.983, 26.466], [7.068, 7.85, 22.499], [3.21, 2.939, 24.506], [6.065, 6.548, 15.566], [4.708, 1.531, 20.262], [8.46, 5.793, 26.518], [0.377, 8.975, 14.602], [0.864, 4.172, 22.835], [4.007, 7.128, 20.529], [8.06, 6.859, 17.445], [10.211, 8.196, 24.505], [6.711, 8.195, 24.501], [5.017, 8.864, 20.413], [10.212, 6.944, 26.09], [4.962, 5.792, 26.507], [5.615, -0.027, 19.228], [10.213, 2.947, 24.504], [7.206, 8.69, 20.393], [3.213, 6.938, 26.081], [3.212, 8.191, 24.497], [10.213, 1.69, 26.086], [6.713, 0.222, 24.694], [6.713, 1.688, 26.089], [4.911, 5.187, 20.919], [10.232, 3.23, 20.841], [8.463, 0.54, 26.512], [1.462, 9.605, 24.983], [3.212, 1.688, 26.09], [2.024, 6.856, 20.462], [5.185, 4.26, 22.787], [8.461, 8.235, 26.457], [1.741, 0.08, 20.971], [4.961, 8.233, 26.455], [8.464, 2.982, 26.459], [4.961, 4.35, 24.987], [6.713, 5.47, 24.696], [8.462, 4.357, 24.989], [9.522, 4.868, 16.176], [2.839, 4.882, 20.719], [8.47, 9.314, 22.937], [1.464, 8.234, 26.456], [4.963, 9.604, 24.983], [0.971, 6.833, 22.196], [10.057, 5.353, 21.848], [1.464, 5.792, 26.513], [8.54, 10.125, 18.263], [6.707, 2.943, 24.508], [8.586, 4.684, 18.956], [3.0, 3.785, 18.284], [4.684, 3.848, 17.689], [0.515, 3.916, 16.016], [10.12, 2.533, 22.559], [8.794, 9.175, 19.623], [5.006, 0.833, 15.44], [0.397, 5.548, 20.01], [9.943, 9.938, 20.815], [4.549, 4.26, 16.073], [2.838, 7.835, 15.808], [1.899, 6.648, 18.323], [8.117, 3.091, 18.414], [0.93, 0.962, 18.916], [0.919, 1.416, 22.38], [6.384, 9.142, 16.595], [6.366, 6.34, 21.445], [7.238, 7.619, 16.087], [1.736, 4.971, 15.612], [8.93, 7.0, 21.975], [5.694, 1.303, 21.974], [9.292, 2.421, 17.41], [2.442, 8.143, 17.41], [1.233, 0.677, 17.201], [7.866, 2.045, 19.719], [10.352, 0.424, 16.305], [2.874, 0.023, 16.796], [9.68, 7.706, 19.196], [8.608, 7.704, 14.819], [4.708, 1.917, 18.098], [8.558, 1.711, 22.531], [1.654, 8.754, 20.19], [5.728, 3.36, 20.461], [6.715, 3.286, 17.421]]}, "run_times": ["melt and quench of 2 cells with the learned potential PET-MAD, 64 runs (177 atoms): 2,484 to 8,202 s each on 4 vCPUs (AMD EPYC, Intel Xeon).", "r²SCAN relaxation, 128 runs (177 atoms): 149 to 1,150 s each on 16 vCPUs (AMD EPYC, Intel Xeon).", "HSE06 single point, 4 runs (177 atoms): 838 to 1,922 s each on 16 vCPUs (AMD EPYC, Intel Xeon)."]}